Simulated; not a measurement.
{"formula": "FeScF6", "space_group": "R-3", "property": "electronic permittivity and Born charges", "method": {"name": "HSE06 perturbation theory, with the ions held, on the structure from r²SCAN+U (U = 2.5 eV on Fe), in its magnetic order", "program": "dft", "known_error": "In our tests of HSE06 on 15 magnetic insulators, beside four in which it gave no value or didn't finish, the electronic permittivity was typically 6% from the measured one, and no crystal's mean error was much over 10%, except in two compounds of Eu, whose values were 20 and 51% too high."}, "notes": ["The indices and the reflectance, at normal incidence, hold well below the gap and above the vibrations, and the polarisability is by Clausius and Mossotti's relation. A single permittivity is a mean over directions, and the single index and the reflectance follow from the mean electronic permittivity. The principal indices are listed lowest first, and the birefringence is their spread.", "Tensors have x along a and y in the plane of a and b, and a Born tensor is that of the atom at its site's listed position, with a row for each direction of the field.", "The structure's stability wasn't tested in HSE06.", "The remaining notes are on the crystal's structure and ground state.", "In our tests on five chlorides and bromides, the gap in r²SCAN with a U was up to 1.5 eV too narrow. We have tested no fluoride, whose gap may be several eV too narrow.", "r²SCAN+U can choose the wrong magnetic order, or give one to a crystal that really has none."], "structure": {"cell": {"a": 5.321, "c": 13.724}, "sites": [["Fe", "3a", 0, 0, 0], ["Sc", "3b", 0, 0, 0.5], ["F", "18f", 0.0076, 0.4121, 0.7483]], "relaxed_in": "r²SCAN+U (U = 2.5 eV on Fe)", "starting_structure": "a calculated one, made by putting other elements into a structure from the Materials Project or the Crystallography Open Database and relaxing it with the learned potential PET-OMat"}, "values": {"electronic_permittivity": 2.27, "refractive_index": 1.51, "principal_refractive_indices": [1.503, 1.503, 1.515], "birefringence": 0.012, "reflectance_below_the_gap": 0.041, "electronic_polarisability_Å3_per_formula_unit": 7.97, "electronic_permittivity_tensor": [[2.26, 0, 0], [0, 2.26, 0], [0, 0, 2.29]], "born_charges_e": [{"site": "Fe", "mean": 3.65, "tensor": [[3.61, 0.31, 0], [-0.31, 3.61, 0], [0, 0, 3.72]]}, {"site": "Sc", "mean": 3.93, "tensor": [[3.89, -0.38, 0], [0.38, 3.89, 0], [0, 0, 4.03]]}, {"site": "F", "mean": -1.26, "tensor": [[-1.51, -0.46, 0.72], [-0.48, -0.99, 0.43], [0.73, 0.42, -1.29]]}]}, "ground_state": {"method": "r²SCAN+U", "program": "dft", "energy_above_hull_meV_per_atom": 8, "magnetic_order": "antiferromagnetic"}, "run_times": {"this_property": ["HSE06 single point (16 atoms, 16 k-points, spin-polarised): 11 s on 16 vCPUs (AMD EPYC).", "HSE06 DFPT permittivity and Born charges with their ground state (16 atoms, 16 k-points, further k-points of its own for the field's response, spin-polarised): 98 s on 16 vCPUs (AMD EPYC).", "Together these used 29 vCPU-minutes."]}}